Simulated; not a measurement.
{"material": "amorphous SiO₂/largely crystalline HfO₂ with an oxide layer of 75% Gd and 25% Be", "family": "dipole layers between amorphous silica and largely crystalline hafnia", "design": {"dopant": "Be", "codopant": "Gd", "share": 75}, "added_cations_1e14_per_cm2": {"Be": 1.81, "Gd": 5.44}, "method": "Learned potentials made this structure. NEP89 quenched the two films, and PET-MAD relaxed them, and then, with every mass set to 25 u, melted the middle of the stack at 5000 K, held it at 3200 K for 4.5 ps, cooled it to 1400 K in 9 ps and then to 100 K, and relaxed it. r²SCAN in VASP at 420 eV (PAW, Γ point, dipole correction) then relaxed it for up to 12 steps, towards 0.12 eV/Å. Atoms tagged 0 stayed where the potentials put them, and those tagged 2 moved as one body. A threshold shift is the vacuum step of a blank, which is the same stack with a layer of HfO₂, less this stack's. The learned potential is poor for open 4f shells, so it melted Y in place of Gd, and only the DFT relaxation tells the two apart. There Gd is trivalent, with its 4f electrons held in the core, so their levels are left out of the gap. Our DFT code has no PAW file of Eu, Gd or Yb with 4f in the core, so VASP calculated these cells. The undoped ones are our DFT code's.", "check_against_measurements": "This method missed its check: for six elements, differences between mean shifts were 0.32 V off, where 0.25 was allowed and predicting no change gives 0.44. That supports a large change's direction, and not its size. The other quantities are unchecked. No measured shift was compared for Be. Measured with Gd alone, in other stacks: about −0.35 V from a cap of unknown dose, though +0.11 V without the gate's silicon overlayer (Caraveo-Frescas et al., Applied Physics Letters, 2012).", "limits": "There is no silicon channel, gate metal or fixed charge, and the layer was put at the interface by hand. The potentials have no explicit long-range electrostatics. PET-MAD's energies favour large dipoles more than r²SCAN's do, so it probably exaggerates differences between layers. The slab's free faces can set its gap. The melt's height is fixed by an assumed volume for each oxide, which the added thickness mostly repeats.", "note": "This is one small glass. Its step scatters from glass to glass by 0.6 to 1.2 V, depending on the layer, so only the mean of many is a prediction. A state's shares are of its weight inside VASP's PAW spheres, and another division would give other shares.", "zero_of_the_shifts": "The blank only adds HfO₂ to HfO₂, which should shift nothing, yet its vacuum step lies 0.26 ± 0.05 V from that of the stack with no layer, for an unknown cause. So the zero of these shifts is unsure by about that much, and those from the blank were mostly more negative than the measured ones.", "threshold_shift_of_all_cells_V": {"mean": -0.339, "standard_error": 0.062, "cells": 125, "mean_from_the_stack_with_no_layer": -0.072}, "r2SCAN": {"vacuum_step_hafnia_less_silica_eV": -2.107, "slab_gap_eV": 3.666, "highest_filled_state_shares": {"Si": 0.01, "O": 0.95, "Hf": 0.0, "Gd": 0.04, "Be": 0.0}, "lowest_empty_state_shares": {"Si": 0.0, "O": 0.18, "Hf": 0.81, "Gd": 0.01, "Be": 0.0}, "threshold_shift_V": 0.715, "largest_force_left_eV_per_angstrom": 0.296, "dopants": {"Be": {"effective_coordination_number": 2.97, "oxygen_bond_angstrom": 1.519, "share_of_its_oxygens_on_Si": 0.67, "share_of_its_oxygens_on_Hf": 0.33}, "Gd": {"effective_coordination_number": 5.33, "oxygen_bond_angstrom": 2.323, "share_of_its_oxygens_on_Si": 0.33, "share_of_its_oxygens_on_Hf": 0.67}}, "Si_O_Si_bridges": 42, "oxygens_on_one_Si": 12, "O_O_bonds": 0}, "structure_from_the_learned_potentials": {"cell_angstrom": [10.5, 10.5, 29.0], "elements": "Si O O O O O O O O O Si Si O Si O O O O O Si O O Si Si Si O O Si O O O O O Si Si Si Si O O O Si O Si O O Si O Si O O O O O O O Si Si O O Si O Si Si O O Si O O O O O Si Hf Hf O Hf Hf O O O Hf O Hf O O O O O O O O O O O Hf Hf O O O O O O O O O O O Hf O O O Hf O Hf Hf O Hf O O Hf O Hf Hf O O Hf O O Hf O O Hf Hf O Hf O O O Hf O Hf O O Hf O O Gd Gd O Gd O O Gd Gd O O O Be O O Gd O Be", "tags": "0100100000001111101000011001101000111101010101101010101100100110000111101112121222122222222111221122211212211212121112121222111221112121111212211111111111111111111", "positions_angstrom": [[1.001, 0.464, 6.384], [0.785, 9.341, 10.241], [0.733, 9.462, 5.757], [10.414, 1.648, 6.042], [10.141, 9.048, 15.088], [9.079, 9.995, 8.721], [3.467, 5.588, 7.596], [7.79, 6.24, 5.396], [2.524, 7.428, 5.771], [0.857, 7.606, 7.709], [3.625, 1.691, 6.847], [9.263, 5.832, 5.978], [10.023, 3.885, 10.949], [9.194, 9.316, 13.747], [5.893, 3.667, 12.456], [7.775, 2.711, 14.644], [8.417, 5.96, 11.871], [1.061, 4.887, 7.945], [10.226, 9.626, 12.55], [0.24, 6.236, 8.338], [2.949, 3.075, 7.334], [9.174, 3.035, 8.075], [0.988, 7.881, 6.106], [9.23, 5.276, 10.646], [3.053, 4.69, 11.381], [4.939, 6.402, 5.448], [7.831, 2.153, 6.018], [9.495, 2.345, 11.056], [10.318, 6.272, 9.916], [4.55, 7.909, 7.528], [5.007, 1.891, 10.373], [6.599, 3.22, 8.075], [0.977, 0.293, 7.99], [2.572, 4.368, 8.208], [8.898, 1.724, 14.117], [0.063, 10.468, 9.307], [1.431, 6.488, 13.23], [7.262, 9.144, 10.596], [10.41, 6.859, 5.386], [5.366, 8.313, 12.363], [3.802, 6.824, 6.563], [8.029, 2.351, 10.305], [9.294, 2.764, 6.452], [7.989, 4.875, 9.651], [5.089, 1.95, 6.18], [5.707, 8.651, 10.84], [2.758, 4.346, 9.796], [7.906, 3.385, 9.052], [4.942, 1.416, 13.074], [3.947, 0.714, 8.081], [8.277, 8.049, 13.425], [9.305, 6.053, 7.603], [10.419, 1.298, 10.237], [6.349, 5.993, 7.558], [1.777, 5.277, 12.203], [4.842, 2.531, 11.884], [7.565, 9.588, 9.052], [6.233, 4.165, 5.621], [1.806, 7.943, 12.511], [6.339, 5.727, 5.951], [6.504, 0.295, 8.826], [4.994, 0.609, 9.362], [1.163, 9.339, 11.85], [2.498, 0.951, 5.936], [7.126, 8.416, 8.033], [6.422, 2.822, 6.488], [9.533, 4.225, 5.726], [2.211, 6.345, 14.702], [5.638, 7.311, 9.875], [4.255, 5.695, 11.616], [4.66, 9.802, 10.312], [5.906, 7.376, 8.263], [1.697, 10.172, 19.188], [6.706, 10.374, 16.86], [7.694, 8.747, 16.114], [8.786, 6.922, 23.185], [5.272, 4.776, 19.042], [1.782, 8.176, 21.601], [1.336, 0.315, 17.273], [1.785, 0.201, 21.796], [3.535, 9.588, 22.085], [5.284, 8.176, 21.603], [6.693, 6.85, 16.402], [0.038, 5.772, 23.609], [3.535, 2.965, 23.556], [8.785, 5.449, 21.799], [0.035, 8.212, 23.558], [5.283, 2.925, 21.6], [7.031, 2.964, 23.555], [7.034, 8.214, 23.56], [3.536, 0.525, 23.609], [2.282, 10.417, 12.194], [3.284, 4.329, 19.981], [5.236, 0.072, 18.29], [3.535, 4.337, 22.085], [0.035, 9.587, 22.087], [2.885, 1.417, 19.269], [4.532, 6.702, 19.473], [0.036, 2.964, 23.554], [7.034, 0.525, 23.614], [1.785, 2.927, 21.6], [10.428, 6.724, 19.435], [0.003, 9.509, 20.033], [3.536, 5.774, 23.612], [3.539, 3.311, 15.596], [8.784, 8.176, 21.603], [5.287, 0.2, 21.795], [9.654, 5.28, 18.182], [2.878, 5.567, 17.677], [5.284, 5.451, 21.796], [0.295, 5.484, 16.682], [7.034, 9.587, 22.089], [10.383, 6.455, 13.551], [1.786, 6.921, 23.183], [5.056, 1.438, 19.74], [3.11, 10.032, 15.324], [10.215, 1.683, 17.1], [8.784, 0.2, 21.8], [2.205, 8.461, 18.271], [5.286, 1.672, 23.183], [6.301, 5.931, 14.679], [8.785, 1.672, 23.185], [5.284, 6.922, 23.185], [7.033, 5.775, 23.609], [3.628, 9.63, 20.045], [5.208, 8.538, 19.24], [7.127, 8.922, 19.728], [0.036, 0.524, 23.61], [1.786, 1.674, 23.183], [9.024, 3.353, 17.819], [0.063, 4.22, 19.89], [8.532, 2.486, 19.59], [7.033, 4.338, 22.084], [7.017, 1.347, 19.935], [0.036, 4.337, 22.084], [5.582, 1.091, 15.822], [7.097, 4.198, 19.913], [10.172, 1.789, 15.153], [9.094, 8.212, 19.27], [1.788, 5.452, 21.793], [1.688, 3.057, 19.393], [3.531, 8.215, 23.555], [8.784, 2.926, 21.601], [2.159, 4.788, 16.124], [5.896, 5.292, 17.321], [8.382, 0.799, 17.464], [1.574, 8.741, 16.156], [3.983, 9.979, 13.285], [3.366, 3.202, 11.976], [6.128, 6.009, 12.499], [1.419, 3.051, 17.373], [8.199, 6.646, 17.923], [2.238, 6.614, 19.494], [3.466, 1.384, 16.628], [8.336, 0.166, 14.111], [0.035, 1.64, 19.312], [9.396, 1.998, 12.606], [9.069, 6.826, 12.986], [9.947, 8.784, 17.587], [5.533, 8.27, 17.256], [5.728, 3.09, 14.652], [4.962, 2.857, 18.436], [9.207, 8.848, 16.294]]}, "structure_after_r2SCAN": {"cell_angstrom": [10.5, 10.5, 29.0], "elements": "Si O O O O O O O O O Si Si O Si O O O O O Si O O Si Si Si O O Si O O O O O Si Si Si Si O O O Si O Si O O Si O Si O O O O O O O Si Si O O Si O Si Si O O Si O O O O O Si Hf Hf O Hf Hf O O O Hf O Hf O O O O O O O O O O O Hf Hf O O O O O O O O O O O Hf O O O Hf O Hf Hf O Hf O O Hf O Hf Hf O O Hf O O Hf O O Hf Hf O Hf O O O Hf O Hf O O Hf O O Gd Gd O Gd O O Gd Gd O O O Be O O Gd O Be", "tags": "0100100000001111101000011001101000111101010101101010101100100110000111101112121222122222222111221122211212211212121112121222111221112121111212211111111111111111111", "positions_angstrom": [[1.001, 0.464, 6.384], [0.792, 9.224, 10.204], [0.733, 9.462, 5.757], [10.414, 1.648, 6.042], [9.854, 9.133, 15.115], [9.079, 9.995, 8.721], [3.467, 5.588, 7.596], [7.79, 6.24, 5.396], [2.524, 7.428, 5.771], [0.857, 7.606, 7.709], [3.625, 1.691, 6.847], [9.263, 5.832, 5.978], [10.104, 3.781, 10.774], [9.121, 9.246, 13.627], [5.86, 3.544, 12.296], [7.726, 2.532, 14.63], [8.647, 5.781, 11.971], [1.061, 4.887, 7.945], [10.3, 9.464, 12.555], [0.24, 6.236, 8.338], [2.949, 3.075, 7.334], [9.174, 3.035, 8.075], [0.988, 7.881, 6.106], [9.323, 5.196, 10.639], [2.95, 4.557, 11.366], [4.939, 6.402, 5.448], [7.831, 2.153, 6.018], [9.51, 2.278, 10.97], [10.342, 6.256, 9.919], [4.55, 7.909, 7.528], [4.926, 1.843, 10.31], [6.599, 3.22, 8.075], [0.977, 0.293, 7.99], [2.572, 4.368, 8.208], [8.815, 1.599, 13.965], [0.086, 10.388, 9.295], [1.448, 6.28, 13.192], [7.282, 9.109, 10.59], [10.41, 6.859, 5.386], [5.42, 8.168, 12.327], [3.802, 6.824, 6.563], [8.03, 2.301, 10.258], [9.294, 2.764, 6.452], [7.982, 4.858, 9.728], [5.089, 1.95, 6.18], [5.74, 8.588, 10.828], [2.743, 4.252, 9.783], [7.906, 3.385, 9.052], [4.931, 1.304, 12.993], [3.947, 0.714, 8.081], [8.284, 7.91, 13.365], [9.305, 6.053, 7.603], [10.446, 1.186, 10.257], [6.349, 5.993, 7.558], [1.589, 5.08, 12.124], [4.777, 2.406, 11.829], [7.565, 9.588, 9.052], [6.233, 4.165, 5.621], [1.797, 7.719, 12.447], [6.339, 5.727, 5.951], [6.504, 0.295, 8.826], [4.98, 0.552, 9.338], [1.219, 9.173, 11.808], [2.498, 0.951, 5.936], [7.126, 8.416, 8.033], [6.422, 2.822, 6.488], [9.533, 4.225, 5.726], [2.271, 5.889, 14.595], [5.676, 7.23, 9.88], [4.091, 5.624, 11.644], [4.692, 9.72, 10.279], [5.906, 7.376, 8.263], [1.568, 9.296, 18.862], [6.578, 9.94, 16.715], [7.405, 8.248, 16.055], [8.641, 6.001, 22.814], [5.056, 3.987, 18.512], [1.637, 7.256, 21.229], [1.214, -0.454, 17.026], [1.64, -0.719, 21.424], [3.39, 8.668, 21.713], [5.14, 7.256, 21.231], [6.564, 6.181, 16.178], [-0.107, 4.852, 23.237], [3.39, 2.045, 23.184], [8.64, 4.529, 21.427], [-0.11, 7.291, 23.186], [5.138, 2.005, 21.228], [6.886, 2.043, 23.183], [6.889, 7.294, 23.189], [3.391, -0.396, 23.238], [2.374, 10.205, 12.14], [3.19, 3.38, 19.627], [5.056, -0.781, 18.009], [3.39, 3.416, 21.713], [-0.11, 8.666, 21.715], [2.787, 0.535, 19.009], [4.409, 5.796, 19.203], [-0.109, 2.043, 23.182], [6.889, -0.396, 23.242], [1.64, 2.006, 21.228], [10.196, 5.928, 19.238], [-0.143, 8.676, 19.682], [3.391, 4.854, 23.24], [3.426, 2.715, 15.277], [8.639, 7.256, 21.231], [5.142, -0.72, 21.423], [9.524, 4.518, 17.954], [3.13, 4.625, 17.371], [5.139, 4.53, 21.424], [0.456, 4.853, 16.728], [6.89, 8.666, 21.717], [10.473, 6.528, 13.813], [1.642, 6.001, 22.811], [4.914, 0.692, 19.426], [2.958, 9.435, 15.13], [10.207, 0.932, 16.762], [8.639, -0.72, 21.428], [1.97, 7.599, 17.88], [5.141, 0.751, 22.811], [6.238, 5.487, 14.379], [8.64, 0.752, 22.813], [5.14, 6.001, 22.813], [6.888, 4.855, 23.237], [3.412, 8.628, 19.692], [5.043, 7.657, 18.939], [6.958, 8.094, 19.436], [-0.109, -0.396, 23.238], [1.641, 0.753, 22.811], [9.012, 2.622, 17.523], [0.016, 3.436, 19.559], [8.392, 1.616, 19.165], [6.889, 3.417, 21.713], [6.856, 0.476, 19.494], [-0.109, 3.417, 21.712], [5.463, 0.46, 15.536], [6.892, 3.304, 19.52], [10.138, 1.519, 14.926], [8.914, 7.412, 18.953], [1.643, 4.531, 21.421], [1.562, 2.172, 19.097], [3.386, 7.295, 23.183], [8.639, 2.005, 21.229], [2.163, 4.142, 15.841], [5.878, 4.37, 16.788], [8.334, 0.226, 17.289], [1.337, 8.044, 15.772], [4.11, 9.793, 13.291], [3.307, 3.096, 11.981], [6.143, 5.781, 12.208], [1.41, 2.25, 17.077], [8.047, 5.869, 17.64], [2.041, 5.739, 19.068], [3.329, 0.754, 16.395], [8.202, 0.075, 13.783], [-0.073, 0.852, 18.991], [9.361, 2.044, 12.528], [9.151, 6.706, 13.077], [9.768, 7.942, 17.262], [5.176, 7.196, 17.031], [5.684, 3.029, 14.598], [4.82, 1.991, 18.003], [8.946, 8.419, 16.136]]}, "run_times": ["melt and quench of 2 cells with the learned potential PET-MAD, 64 runs (163 atoms): 2,070 to 7,181 s each on 4 vCPUs (AMD EPYC, Intel Xeon).", "r²SCAN relaxation in VASP, 127 runs (163 atoms): 736 to 7,932 s each on 16 vCPUs (AMD EPYC, Intel Xeon).", "HSE06 single point in VASP, 4 runs (163 atoms): 1,262 to 3,246 s each on 16 vCPUs (AMD EPYC)."]}